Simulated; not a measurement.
{"material": "amorphous SiO₂/largely crystalline HfO₂ with an oxide layer of 50% Gd and 50% La", "family": "dipole layers between amorphous silica and largely crystalline hafnia", "design": {"dopant": "La", "codopant": "Gd", "share": 50}, "added_cations_1e14_per_cm2": {"Gd": 3.63, "La": 3.63}, "method": "Learned potentials made this structure. NEP89 quenched the two films, and PET-MAD relaxed them, and then, with every mass set to 25 u, melted the middle of the stack at 5000 K, held it at 3200 K for 4.5 ps, cooled it to 1400 K in 9 ps and then to 100 K, and relaxed it. r²SCAN in VASP at 420 eV (PAW, Γ point, dipole correction) then relaxed it for up to 12 steps, towards 0.12 eV/Å. Atoms tagged 0 stayed where the potentials put them, and those tagged 2 moved as one body. A threshold shift is the vacuum step of a blank, which is the same stack with a layer of HfO₂, less this stack's. The learned potential is poor for open 4f shells, so it melted Y in place of Gd, and only the DFT relaxation tells the two apart. There Gd is trivalent, with its 4f electrons held in the core, so their levels are left out of the gap. Our DFT code has no PAW file of Eu, Gd or Yb with 4f in the core, so VASP calculated these cells. The undoped ones are our DFT code's.", "check_against_measurements": "This method missed its check: for six elements, differences between mean shifts were 0.32 V off, where 0.25 was allowed and predicting no change gives 0.44. That supports a large change's direction, and not its size. The other quantities are unchecked. Measured with Gd alone, in other stacks: about −0.35 V from a cap of unknown dose, though +0.11 V without the gate's silicon overlayer (Caraveo-Frescas et al., Applied Physics Letters, 2012).", "limits": "There is no silicon channel, gate metal or fixed charge, and the layer was put at the interface by hand. The potentials have no explicit long-range electrostatics. PET-MAD's energies favour large dipoles more than r²SCAN's do, so it probably exaggerates differences between layers. The slab's free faces can set its gap. The melt's height is fixed by an assumed volume for each oxide, which the added thickness mostly repeats.", "note": "This is one small glass. Its step scatters from glass to glass by 0.6 to 1.2 V, depending on the layer, so only the mean of many is a prediction. A state's shares are of its weight inside VASP's PAW spheres, and another division would give other shares.", "zero_of_the_shifts": "The blank only adds HfO₂ to HfO₂, which should shift nothing, yet its vacuum step lies 0.26 ± 0.05 V from that of the stack with no layer, for an unknown cause. So the zero of these shifts is unsure by about that much, and those from the blank were mostly more negative than the measured ones.", "threshold_shift_of_all_cells_V": {"mean": -0.617, "standard_error": 0.077, "cells": 128, "mean_from_the_stack_with_no_layer": -0.352}, "r2SCAN": {"vacuum_step_hafnia_less_silica_eV": -0.907, "slab_gap_eV": 3.841, "highest_filled_state_shares": {"Si": 0.0, "O": 0.94, "Hf": 0.01, "Gd": 0.02, "La": 0.03}, "lowest_empty_state_shares": {"Si": 0.0, "O": 0.15, "Hf": 0.85, "Gd": 0.0, "La": 0.0}, "threshold_shift_V": -1.005, "largest_force_left_eV_per_angstrom": 0.417, "dopants": {"Gd": {"effective_coordination_number": 5.91, "oxygen_bond_angstrom": 2.327, "share_of_its_oxygens_on_Si": 0.37, "share_of_its_oxygens_on_Hf": 0.47}, "La": {"effective_coordination_number": 4.78, "oxygen_bond_angstrom": 2.381, "share_of_its_oxygens_on_Si": 0.42, "share_of_its_oxygens_on_Hf": 0.42}}, "Si_O_Si_bridges": 44, "oxygens_on_one_Si": 8, "O_O_bonds": 0}, "structure_from_the_learned_potentials": {"cell_angstrom": [10.5, 10.5, 29.0], "elements": "Si Si O O O O Si Si O Si Si Si O O Si O O O O O Si Si Si O Si Si O O Si Si O Si O O O O O Si Si O O O O O O O O O O O Si O Si O O O Si O O O Si O O O O O O O O Si Si O O O O O O O O Hf Hf O Hf Hf O O Hf O O Hf Hf O O O Hf O O O O O O O Hf O O Hf Hf Hf Hf O O Hf Hf O O O Hf Hf O O O O O O Hf O O Hf Hf O O O O Hf O O Hf O O O Hf O Hf O O O O Gd La O O La O O Gd O O O Gd La Gd La O O", "tags": "01010001011101111101010101100000111011110001101110110101101000011001101012222211222222211221121212121111111222211221222111212212121221111122111111111111111111111111", "positions_angstrom": [[0.085, 1.847, 6.182], [0.994, 8.081, 9.245], [5.733, 1.923, 8.845], [10.374, 2.345, 12.34], [9.48, 2.924, 5.551], [9.494, 8.159, 6.122], [8.336, 3.964, 6.178], [1.027, 1.662, 13.322], [6.788, 7.422, 5.892], [3.275, 3.837, 11.163], [6.849, 2.25, 10.052], [3.157, 10.407, 12.305], [6.843, 3.628, 5.603], [7.184, 5.037, 12.93], [4.993, 8.769, 10.861], [3.904, 5.319, 11.138], [6.407, 9.43, 11.123], [0.157, 8.052, 13.482], [8.656, 5.58, 6.074], [7.781, 7.882, 12.818], [0.212, 9.227, 6.473], [0.102, 3.628, 11.336], [4.4, 2.756, 8.45], [7.997, 6.173, 10.511], [8.275, 7.118, 6.554], [8.782, 7.262, 9.631], [1.154, 8.617, 10.805], [4.267, 8.167, 5.111], [3.259, 9.254, 5.861], [3.869, 7.798, 8.229], [1.657, 8.867, 5.75], [5.261, 3.991, 5.864], [5.976, 2.253, 14.084], [9.528, 4.659, 11.985], [2.148, 6.754, 12.334], [4.216, 2.88, 5.239], [3.816, 9.898, 10.914], [5.222, 1.916, 12.722], [7.886, 9.109, 11.764], [3.548, 3.184, 9.732], [1.594, 2.156, 5.633], [10.28, 0.24, 5.986], [2.362, 7.375, 8.657], [4.867, 7.985, 9.475], [2.07, 1.084, 12.19], [8.092, 7.309, 8.174], [8.273, 1.711, 9.443], [4.071, 3.013, 12.331], [7.249, 3.755, 10.57], [3.715, 9.208, 7.432], [7.932, 4.922, 11.529], [8.735, 8.673, 10.429], [5.203, 6.975, 5.79], [4.275, 5.867, 13.716], [8.313, 3.641, 7.759], [0.279, 0.589, 14.252], [1.322, 8.163, 12.411], [0.012, 2.103, 7.784], [10.356, 6.921, 9.359], [4.516, 6.73, 7.23], [3.172, 1.799, 5.91], [5.078, 5.465, 5.164], [3.427, 1.845, 7.521], [1.684, 3.953, 11.464], [10.171, 3.489, 9.806], [3.462, 0.288, 5.354], [4.916, 3.97, 7.477], [4.426, 0.509, 13.159], [6.208, 1.646, 11.446], [9.313, 2.744, 8.652], [3.713, 6.404, 12.325], [0.502, 9.185, 8.092], [0.242, 7.71, 18.215], [4.258, 4.249, 22.076], [1.781, 2.493, 23.834], [4.59, 5.998, 23.888], [9.84, 2.491, 23.889], [1.781, 5.996, 23.835], [9.383, 2.735, 16.14], [9.397, 2.586, 18.19], [3.147, 9.495, 22.361], [7.03, 9.497, 23.833], [5.735, 7.744, 23.463], [0.483, 4.241, 23.464], [4.257, 0.746, 22.077], [1.73, 7.746, 21.875], [0.482, 7.742, 23.462], [2.72, 0.654, 18.419], [5.294, 0.528, 17.992], [0.486, 0.742, 23.464], [8.398, 9.494, 22.361], [3.12, 4.196, 18.252], [5.682, 2.667, 19.391], [9.51, 0.743, 22.076], [3.966, 2.276, 18.382], [6.98, 7.742, 21.875], [2.993, 9.533, 16.338], [1.781, 9.494, 23.834], [8.138, 6.05, 20.197], [7.032, 5.997, 23.835], [8.104, 9.536, 20.188], [0.331, 9.57, 19.857], [6.954, 4.242, 19.805], [4.957, 5.426, 16.595], [6.608, 8.486, 15.181], [1.503, 7.672, 19.815], [1.546, 4.292, 19.675], [3.146, 5.998, 22.361], [5.732, 0.744, 23.463], [4.589, 9.494, 23.888], [7.028, 2.494, 23.833], [4.034, 9.413, 18.555], [9.416, 6.073, 18.376], [9.84, 5.992, 23.886], [1.73, 4.245, 21.878], [7.77, 0.363, 15.313], [8.397, 2.492, 22.362], [8.397, 5.993, 22.361], [4.587, 2.498, 23.889], [8.148, 4.32, 18.216], [2.852, 2.473, 20.197], [0.335, 5.936, 19.946], [9.508, 4.24, 22.077], [8.116, 2.473, 20.192], [3.147, 2.497, 22.361], [6.98, 0.744, 21.877], [0.293, 2.623, 19.854], [5.732, 4.246, 23.464], [9.489, 9.535, 18.308], [6.977, 4.246, 21.878], [8.179, 0.738, 18.209], [1.73, 0.747, 21.876], [9.508, 7.744, 22.074], [6.775, 7.821, 19.705], [8.186, 7.86, 18.261], [2.881, 6.007, 20.191], [6.798, 0.721, 19.668], [5.319, 7.869, 18.18], [4.258, 7.746, 22.074], [9.84, 9.492, 23.888], [1.317, 0.866, 19.833], [0.244, 4.325, 17.942], [4.219, 6.069, 18.29], [5.666, 5.811, 19.64], [9.558, 6.367, 16.324], [2.461, 9.182, 13.067], [2.885, 9.334, 20.23], [8.895, 9.086, 14.584], [5.561, 10.447, 15.601], [8.454, 10.334, 12.637], [4.762, 7.659, 12.065], [3.604, 4.173, 15.291], [1.644, 2.734, 14.373], [10.297, 9.4, 16.37], [1.59, 0.723, 16.236], [3.574, 2.09, 16.409], [2.784, 7.614, 18.164], [0.217, 0.931, 17.996], [1.406, 7.793, 16.301], [8.369, 1.935, 14.05], [6.298, 6.783, 13.975], [10.449, 4.665, 15.338], [1.898, 5.738, 15.674], [5.584, 9.55, 19.994]]}, "structure_after_r2SCAN": {"cell_angstrom": [10.5, 10.5, 29.0], "elements": "Si Si O O O O Si Si O Si Si Si O O Si O O O O O Si Si Si O Si Si O O Si Si O Si O O O O O Si Si O O O O O O O O O O O Si O Si O O O Si O O O Si O O O O O O O O Si Si O O O O O O O O Hf Hf O Hf Hf O O Hf O O Hf Hf O O O Hf O O O O O O O Hf O O Hf Hf Hf Hf O O Hf Hf O O O Hf Hf O O O O O O Hf O O Hf Hf O O O O Hf O O Hf O O O Hf O Hf O O O O Gd La O O La O O Gd O O O Gd La Gd La O O", "tags": "01010001011101111101010101100000111011110001101110110101101000011001101012222211222222211221121212121111111222211221222111212212121221111122111111111111111111111111", "positions_angstrom": [[0.085, 1.847, 6.182], [0.973, 8.046, 9.202], [5.733, 1.923, 8.845], [10.306, 2.517, 11.954], [9.48, 2.924, 5.551], [9.494, 8.159, 6.122], [8.336, 3.964, 6.178], [0.988, 1.885, 12.908], [6.788, 7.422, 5.892], [3.332, 4.05, 11.069], [6.856, 2.289, 10.046], [3.073, 10.58, 12.055], [6.843, 3.628, 5.603], [7.489, 4.872, 13.082], [4.992, 8.926, 10.744], [3.987, 5.517, 11.023], [6.441, 9.522, 10.98], [0.217, 7.995, 13.447], [8.656, 5.58, 6.074], [7.661, 7.748, 12.724], [0.212, 9.227, 6.473], [0.157, 3.88, 11.111], [4.4, 2.756, 8.45], [7.92, 6.151, 10.475], [8.275, 7.118, 6.554], [8.773, 7.209, 9.618], [1.128, 8.597, 10.742], [4.267, 8.167, 5.111], [3.259, 9.254, 5.861], [3.869, 7.798, 8.229], [1.657, 8.867, 5.75], [5.261, 3.991, 5.864], [5.98, 2.261, 13.985], [9.685, 4.939, 11.861], [2.298, 6.877, 12.385], [4.216, 2.88, 5.239], [3.82, 10.07, 10.713], [5.161, 2.06, 12.643], [7.825, 8.99, 11.705], [3.592, 3.273, 9.71], [1.594, 2.156, 5.633], [10.28, 0.24, 5.986], [2.362, 7.375, 8.657], [4.894, 8.027, 9.428], [2.053, 1.302, 11.798], [8.092, 7.309, 8.174], [8.298, 1.736, 9.48], [4.088, 3.246, 12.287], [7.33, 3.752, 10.648], [3.715, 9.208, 7.432], [8.002, 4.967, 11.562], [8.752, 8.609, 10.41], [5.203, 6.975, 5.79], [4.523, 5.961, 13.571], [8.313, 3.641, 7.759], [0.324, 0.776, 13.829], [1.344, 8.206, 12.328], [0.012, 2.103, 7.784], [10.35, 6.867, 9.323], [4.516, 6.73, 7.23], [3.172, 1.799, 5.91], [5.078, 5.465, 5.164], [3.427, 1.845, 7.521], [1.728, 4.186, 11.279], [10.15, 3.732, 9.618], [3.462, 0.288, 5.354], [4.916, 3.97, 7.477], [4.272, 0.698, 12.994], [6.155, 1.698, 11.403], [9.313, 2.744, 8.652], [3.887, 6.585, 12.255], [0.502, 9.185, 8.092], [0.12, 7.822, 17.522], [4.138, 4.529, 21.455], [1.662, 2.773, 23.213], [4.471, 6.278, 23.267], [9.721, 2.771, 23.267], [1.662, 6.276, 23.214], [9.349, 2.986, 15.616], [9.278, 2.907, 17.657], [3.028, 9.775, 21.74], [6.911, 9.777, 23.211], [5.616, 8.024, 22.841], [0.364, 4.521, 22.842], [4.138, 1.026, 21.456], [1.61, 8.026, 21.254], [0.363, 8.022, 22.841], [2.608, 0.919, 17.912], [5.177, 0.832, 17.531], [0.367, 1.022, 22.843], [8.279, 9.774, 21.74], [2.998, 4.483, 17.669], [5.554, 2.968, 18.858], [9.391, 1.023, 21.455], [3.854, 2.538, 17.876], [6.861, 8.022, 21.254], [3.082, 9.811, 15.928], [1.662, 9.774, 23.213], [8.035, 6.336, 19.55], [6.912, 6.277, 23.214], [7.991, 9.823, 19.608], [0.231, 9.802, 19.186], [6.808, 4.526, 19.208], [5.032, 5.588, 16.238], [6.414, 8.471, 14.936], [1.336, 7.93, 19.188], [1.383, 4.6, 19.088], [3.027, 6.278, 21.74], [5.613, 1.024, 22.842], [4.47, 9.775, 23.267], [6.908, 2.774, 23.212], [3.906, 9.678, 18.036], [9.231, 6.346, 17.801], [9.721, 6.272, 23.265], [1.611, 4.525, 21.257], [7.758, 0.268, 15.185], [8.278, 2.772, 21.741], [8.278, 6.273, 21.74], [4.468, 2.778, 23.268], [7.964, 4.574, 17.597], [2.705, 2.771, 19.61], [0.185, 6.228, 19.414], [9.388, 4.52, 21.456], [7.998, 2.802, 19.611], [3.028, 2.777, 21.74], [6.86, 1.024, 21.256], [0.171, 2.932, 19.28], [5.613, 4.526, 22.843], [9.371, 9.871, 17.704], [6.858, 4.526, 21.257], [8.105, 1.067, 17.724], [1.611, 1.027, 21.255], [9.389, 8.024, 21.453], [6.67, 8.136, 19.121], [8.073, 8.214, 17.652], [2.747, 6.27, 19.593], [6.676, 1.014, 19.114], [5.197, 8.131, 17.66], [4.139, 8.027, 21.453], [9.721, 9.772, 23.266], [1.18, 1.15, 19.26], [0.044, 4.679, 17.41], [4.112, 6.344, 17.846], [5.544, 6.118, 19.172], [8.797, 6.542, 15.623], [2.333, 9.418, 12.884], [2.74, 9.593, 19.656], [8.671, 8.877, 14.489], [5.475, 10.453, 15.23], [8.434, 10.198, 12.574], [4.668, 7.959, 11.988], [3.302, 4.447, 14.963], [1.538, 3.012, 13.936], [10.364, 9.672, 15.92], [1.528, 1.022, 15.746], [3.443, 2.356, 15.93], [2.695, 7.874, 17.635], [0.094, 1.259, 17.462], [1.478, 8.13, 15.658], [8.362, 1.79, 13.779], [6.508, 6.36, 14.618], [10.136, 5.009, 14.64], [1.609, 5.939, 15.281], [5.482, 9.823, 19.443]]}, "run_times": ["melt and quench of 2 cells with the learned potential PET-MAD, 64 runs (164 atoms): 2,233 to 5,214 s each on 4 vCPUs (AMD EPYC, Intel Xeon).", "r²SCAN relaxation in VASP, 128 runs (164 atoms): 1,324 to 6,794 s each on 16 vCPUs (AMD EPYC, Intel Xeon).", "HSE06 single point in VASP, 4 runs (164 atoms): 1,535 to 2,508 s each on 16 vCPUs (AMD EPYC)."]}